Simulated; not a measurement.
{"series": "XPS shifts: pairs of H in oxygen vacancies in amorphous In–Zn oxide (In:Zn = 1:5)", "what_changes": "the site", "about": "These values are gathered from the members' own records, and the series may have further members that aren't given here. A pair of members is compared in the methods that have both. The methods disagree on it if two put it in opposite orders, each by more than any stated margin, and it's otherwise too close to tell if one is within that margin. Signs are counted likewise. A percentage is null where the mean size is within the margin. Agreement between methods doesn't show that they're right.", "quantities": [{"quantity": "the change from the perfect film in the mean initial-state shift of the O within 4 Å of the defect at charge 0, in eV", "methods_and_checks": ["Plane-wave PAW DFT in VASP 6.6.1, with the potentials In_d, Ga_d_GW, Zn, O and H, at 450 eV, in a periodic amorphous cell of about 72 metal atoms, made self-consistent at the one k-point (¼, ¼, ¼). Each run begins with a rough one in PBEsol, which in a charged cell gives a BRMIX warning, as it starts from neutral atoms. Every run is a single point at a structure that r²SCAN relaxed in our DFT code, in a cell that a learned potential had quenched. A defect's structure is a minimum from a search about one site. It needn't be the lowest there, nor its charge the stable one. The cell has one defect for about 100 O, and a uniform background cancels any charge. Its O are matched to the perfect film's by the least movement, which also names any vacant site, and a distance from the defect is from the nearest of that site and its H. r²SCAN and LAK are meta-GGAs, and HSE06 is a screened hybrid. A shift is a core electron's binding energy, as XPS sees it, less its element's mean in the perfect cell. An initial-state shift has no hole, and is that of the depth of r²SCAN's 1s level, for the metals too. A shift with the hole comes from the cost in total energy of taking an electron from one atom's O 1s, In 3d, Ga 2p or Zn 2p shell and out of the cell, while the valence electrons relax, without spin, and the atoms and the other core electrons are held. That cost less the 1s level's depth is set against its mean over eight O, or two atoms of that metal, drawn at random from the perfect cell, and the difference is added to the initial-state shift. A defect's cell is aligned with the perfect one on the levels of the half of the atoms that lie furthest from the defect. The atoms described are any hydroxyl's O, the nearest metal to any H on metal and, where electrons are trapped, the nearby metal or pair of metals whose spheres gain most s electrons in r²SCAN. Beside an H, those must also match the metals that hold the electrons in our DFT code. If that leaves no O or no metal, the most changed one is added, which is that within 4 Å whose 1s level the defect moves most, up or down. In, Ga and Zn count as bonded to O within 2.65, 2.35 and 2.5 Å, and to H within 2.45, 2.2 and 2.25, and H to O within 1.3. An initial-state shift can have the wrong sign beside a defect: in our first 450 or so defects, r²SCAN's hole added 0.4 to 1.0 eV at a hydroxyl, and took 0.3 to 1.0 eV from a metal with trapped electrons, 0.2 ± 0.1 from a hydride's metal and 0.1 ± 0.2 from an O beside a vacancy. Beside a charged defect that was alone, with no free carriers, the shifts would be roughly 0.2 eV higher for each positive charge and lower for each negative one, which can be 100% of them, and that isn't added. The few drawn atoms leave the zero of the shifts with a hole unsure by about 0.04 eV, or 8% of a shift of 0.5 eV. In five defects' cells, a cutoff of 600 eV or four k-points moved r²SCAN's shifts by at most 0.01 eV, or 2% of their mean size. Between gases, such shifts were within about 5% of those of PySCF with all electrons, though each metal had only two or three gases. No larger cell was tried, and no second code has repeated a film. Against hydroxyls' measured O 1s shifts in eight crystalline hydroxides and oxyhydroxides, r²SCAN's were 14% (0.16 eV) off on average, mostly too small, which passes our bar of 25%. LAK's and HSE06's were 12% off. In amorphous InGaZnO₄, ZnGa₂O₄ and ZnAl₂O₄, seven separations of O 1s from a metal's line, less the same in that metal's own oxide, were 92% (0.23 eV) off in r²SCAN, which misses that bar, though the sources themselves scatter by 0.1 to 0.3 eV. The shifts of metal–metal bonds in GaSe and InSe had the right sign and were 33% too small, but are too few for a test. No shift at a vacancy or a hydride was checked."], "members": [{"member": "cell 1, site 141", "r²SCAN": 0.02}, {"member": "cell 2, site 143", "r²SCAN": -0.01}, {"member": "cell 3, site 128", "r²SCAN": -0.05}, {"member": "cell 4, site 113", "r²SCAN": -0.02}, {"member": "cell 5, site 147", "r²SCAN": 0.03}, {"member": "cell 6, site 120", "r²SCAN": 0.01}]}, {"quantity": "the change from the perfect film in the number of the cell's O with an initial-state shift of over +0.8 eV at charge 0", "methods_and_checks": ["Plane-wave PAW DFT in VASP 6.6.1, with the potentials In_d, Ga_d_GW, Zn, O and H, at 450 eV, in a periodic amorphous cell of about 72 metal atoms, made self-consistent at the one k-point (¼, ¼, ¼). Each run begins with a rough one in PBEsol, which in a charged cell gives a BRMIX warning, as it starts from neutral atoms. Every run is a single point at a structure that r²SCAN relaxed in our DFT code, in a cell that a learned potential had quenched. A defect's structure is a minimum from a search about one site. It needn't be the lowest there, nor its charge the stable one. The cell has one defect for about 100 O, and a uniform background cancels any charge. Its O are matched to the perfect film's by the least movement, which also names any vacant site, and a distance from the defect is from the nearest of that site and its H. r²SCAN and LAK are meta-GGAs, and HSE06 is a screened hybrid. A shift is a core electron's binding energy, as XPS sees it, less its element's mean in the perfect cell. An initial-state shift has no hole, and is that of the depth of r²SCAN's 1s level, for the metals too. A shift with the hole comes from the cost in total energy of taking an electron from one atom's O 1s, In 3d, Ga 2p or Zn 2p shell and out of the cell, while the valence electrons relax, without spin, and the atoms and the other core electrons are held. That cost less the 1s level's depth is set against its mean over eight O, or two atoms of that metal, drawn at random from the perfect cell, and the difference is added to the initial-state shift. A defect's cell is aligned with the perfect one on the levels of the half of the atoms that lie furthest from the defect. The atoms described are any hydroxyl's O, the nearest metal to any H on metal and, where electrons are trapped, the nearby metal or pair of metals whose spheres gain most s electrons in r²SCAN. Beside an H, those must also match the metals that hold the electrons in our DFT code. If that leaves no O or no metal, the most changed one is added, which is that within 4 Å whose 1s level the defect moves most, up or down. In, Ga and Zn count as bonded to O within 2.65, 2.35 and 2.5 Å, and to H within 2.45, 2.2 and 2.25, and H to O within 1.3. An initial-state shift can have the wrong sign beside a defect: in our first 450 or so defects, r²SCAN's hole added 0.4 to 1.0 eV at a hydroxyl, and took 0.3 to 1.0 eV from a metal with trapped electrons, 0.2 ± 0.1 from a hydride's metal and 0.1 ± 0.2 from an O beside a vacancy. Beside a charged defect that was alone, with no free carriers, the shifts would be roughly 0.2 eV higher for each positive charge and lower for each negative one, which can be 100% of them, and that isn't added. The few drawn atoms leave the zero of the shifts with a hole unsure by about 0.04 eV, or 8% of a shift of 0.5 eV. In five defects' cells, a cutoff of 600 eV or four k-points moved r²SCAN's shifts by at most 0.01 eV, or 2% of their mean size. Between gases, such shifts were within about 5% of those of PySCF with all electrons, though each metal had only two or three gases. No larger cell was tried, and no second code has repeated a film. Against hydroxyls' measured O 1s shifts in eight crystalline hydroxides and oxyhydroxides, r²SCAN's were 14% (0.16 eV) off on average, mostly too small, which passes our bar of 25%. LAK's and HSE06's were 12% off. In amorphous InGaZnO₄, ZnGa₂O₄ and ZnAl₂O₄, seven separations of O 1s from a metal's line, less the same in that metal's own oxide, were 92% (0.23 eV) off in r²SCAN, which misses that bar, though the sources themselves scatter by 0.1 to 0.3 eV. The shifts of metal–metal bonds in GaSe and InSe had the right sign and were 33% too small, but are too few for a test. No shift at a vacancy or a hydride was checked."], "members": [{"member": "cell 1, site 141", "r²SCAN": 1.0}, {"member": "cell 2, site 143", "r²SCAN": 0.0}, {"member": "cell 3, site 128", "r²SCAN": 0.0}, {"member": "cell 4, site 113", "r²SCAN": 0.0}, {"member": "cell 5, site 147", "r²SCAN": 0.0}, {"member": "cell 6, site 120", "r²SCAN": 0.0}]}, {"quantity": "the change from the perfect film in the mean initial-state shift of the O other than a hydroxyl's within 4 Å of the defect at charge +2, in eV", "methods_and_checks": ["Plane-wave PAW DFT in VASP 6.6.1, with the potentials In_d, Ga_d_GW, Zn, O and H, at 450 eV, in a periodic amorphous cell of about 72 metal atoms, made self-consistent at the one k-point (¼, ¼, ¼). Each run begins with a rough one in PBEsol, which in a charged cell gives a BRMIX warning, as it starts from neutral atoms. Every run is a single point at a structure that r²SCAN relaxed in our DFT code, in a cell that a learned potential had quenched. A defect's structure is a minimum from a search about one site. It needn't be the lowest there, nor its charge the stable one. The cell has one defect for about 100 O, and a uniform background cancels any charge. Its O are matched to the perfect film's by the least movement, which also names any vacant site, and a distance from the defect is from the nearest of that site and its H. r²SCAN and LAK are meta-GGAs, and HSE06 is a screened hybrid. A shift is a core electron's binding energy, as XPS sees it, less its element's mean in the perfect cell. An initial-state shift has no hole, and is that of the depth of r²SCAN's 1s level, for the metals too. A shift with the hole comes from the cost in total energy of taking an electron from one atom's O 1s, In 3d, Ga 2p or Zn 2p shell and out of the cell, while the valence electrons relax, without spin, and the atoms and the other core electrons are held. That cost less the 1s level's depth is set against its mean over eight O, or two atoms of that metal, drawn at random from the perfect cell, and the difference is added to the initial-state shift. A defect's cell is aligned with the perfect one on the levels of the half of the atoms that lie furthest from the defect. The atoms described are any hydroxyl's O, the nearest metal to any H on metal and, where electrons are trapped, the nearby metal or pair of metals whose spheres gain most s electrons in r²SCAN. Beside an H, those must also match the metals that hold the electrons in our DFT code. If that leaves no O or no metal, the most changed one is added, which is that within 4 Å whose 1s level the defect moves most, up or down. In, Ga and Zn count as bonded to O within 2.65, 2.35 and 2.5 Å, and to H within 2.45, 2.2 and 2.25, and H to O within 1.3. An initial-state shift can have the wrong sign beside a defect: in our first 450 or so defects, r²SCAN's hole added 0.4 to 1.0 eV at a hydroxyl, and took 0.3 to 1.0 eV from a metal with trapped electrons, 0.2 ± 0.1 from a hydride's metal and 0.1 ± 0.2 from an O beside a vacancy. Beside a charged defect that was alone, with no free carriers, the shifts would be roughly 0.2 eV higher for each positive charge and lower for each negative one, which can be 100% of them, and that isn't added. The few drawn atoms leave the zero of the shifts with a hole unsure by about 0.04 eV, or 8% of a shift of 0.5 eV. In five defects' cells, a cutoff of 600 eV or four k-points moved r²SCAN's shifts by at most 0.01 eV, or 2% of their mean size. Between gases, such shifts were within about 5% of those of PySCF with all electrons, though each metal had only two or three gases. No larger cell was tried, and no second code has repeated a film. Against hydroxyls' measured O 1s shifts in eight crystalline hydroxides and oxyhydroxides, r²SCAN's were 14% (0.16 eV) off on average, mostly too small, which passes our bar of 25%. LAK's and HSE06's were 12% off. In amorphous InGaZnO₄, ZnGa₂O₄ and ZnAl₂O₄, seven separations of O 1s from a metal's line, less the same in that metal's own oxide, were 92% (0.23 eV) off in r²SCAN, which misses that bar, though the sources themselves scatter by 0.1 to 0.3 eV. The shifts of metal–metal bonds in GaSe and InSe had the right sign and were 33% too small, but are too few for a test. No shift at a vacancy or a hydride was checked."], "members": [{"member": "cell 1, site 141", "r²SCAN": 0.13}, {"member": "cell 2, site 143", "r²SCAN": 0.12}, {"member": "cell 3, site 128", "r²SCAN": 0.04}, {"member": "cell 4, site 113", "note": "Its form leaves a lasting rearrangement of the film.", "r²SCAN": 0.06}, {"member": "cell 5, site 147", "r²SCAN": 0.17}, {"member": "cell 6, site 120", "r²SCAN": 0.09}]}, {"quantity": "the change from the perfect film in the number of the cell's O other than a hydroxyl's with an initial-state shift of over +0.8 eV at charge +2", "methods_and_checks": ["Plane-wave PAW DFT in VASP 6.6.1, with the potentials In_d, Ga_d_GW, Zn, O and H, at 450 eV, in a periodic amorphous cell of about 72 metal atoms, made self-consistent at the one k-point (¼, ¼, ¼). Each run begins with a rough one in PBEsol, which in a charged cell gives a BRMIX warning, as it starts from neutral atoms. Every run is a single point at a structure that r²SCAN relaxed in our DFT code, in a cell that a learned potential had quenched. A defect's structure is a minimum from a search about one site. It needn't be the lowest there, nor its charge the stable one. The cell has one defect for about 100 O, and a uniform background cancels any charge. Its O are matched to the perfect film's by the least movement, which also names any vacant site, and a distance from the defect is from the nearest of that site and its H. r²SCAN and LAK are meta-GGAs, and HSE06 is a screened hybrid. A shift is a core electron's binding energy, as XPS sees it, less its element's mean in the perfect cell. An initial-state shift has no hole, and is that of the depth of r²SCAN's 1s level, for the metals too. A shift with the hole comes from the cost in total energy of taking an electron from one atom's O 1s, In 3d, Ga 2p or Zn 2p shell and out of the cell, while the valence electrons relax, without spin, and the atoms and the other core electrons are held. That cost less the 1s level's depth is set against its mean over eight O, or two atoms of that metal, drawn at random from the perfect cell, and the difference is added to the initial-state shift. A defect's cell is aligned with the perfect one on the levels of the half of the atoms that lie furthest from the defect. The atoms described are any hydroxyl's O, the nearest metal to any H on metal and, where electrons are trapped, the nearby metal or pair of metals whose spheres gain most s electrons in r²SCAN. Beside an H, those must also match the metals that hold the electrons in our DFT code. If that leaves no O or no metal, the most changed one is added, which is that within 4 Å whose 1s level the defect moves most, up or down. In, Ga and Zn count as bonded to O within 2.65, 2.35 and 2.5 Å, and to H within 2.45, 2.2 and 2.25, and H to O within 1.3. An initial-state shift can have the wrong sign beside a defect: in our first 450 or so defects, r²SCAN's hole added 0.4 to 1.0 eV at a hydroxyl, and took 0.3 to 1.0 eV from a metal with trapped electrons, 0.2 ± 0.1 from a hydride's metal and 0.1 ± 0.2 from an O beside a vacancy. Beside a charged defect that was alone, with no free carriers, the shifts would be roughly 0.2 eV higher for each positive charge and lower for each negative one, which can be 100% of them, and that isn't added. The few drawn atoms leave the zero of the shifts with a hole unsure by about 0.04 eV, or 8% of a shift of 0.5 eV. In five defects' cells, a cutoff of 600 eV or four k-points moved r²SCAN's shifts by at most 0.01 eV, or 2% of their mean size. Between gases, such shifts were within about 5% of those of PySCF with all electrons, though each metal had only two or three gases. No larger cell was tried, and no second code has repeated a film. Against hydroxyls' measured O 1s shifts in eight crystalline hydroxides and oxyhydroxides, r²SCAN's were 14% (0.16 eV) off on average, mostly too small, which passes our bar of 25%. LAK's and HSE06's were 12% off. In amorphous InGaZnO₄, ZnGa₂O₄ and ZnAl₂O₄, seven separations of O 1s from a metal's line, less the same in that metal's own oxide, were 92% (0.23 eV) off in r²SCAN, which misses that bar, though the sources themselves scatter by 0.1 to 0.3 eV. The shifts of metal–metal bonds in GaSe and InSe had the right sign and were 33% too small, but are too few for a test. No shift at a vacancy or a hydride was checked."], "members": [{"member": "cell 1, site 141", "r²SCAN": 1.0}, {"member": "cell 2, site 143", "r²SCAN": 0.0}, {"member": "cell 3, site 128", "r²SCAN": 0.0}, {"member": "cell 4, site 113", "note": "Its form leaves a lasting rearrangement of the film.", "r²SCAN": 0.0}, {"member": "cell 5, site 147", "r²SCAN": 1.0}, {"member": "cell 6, site 120", "r²SCAN": 0.0}]}, {"quantity": "the In 3d shift of the nearest metal to an H on metal at charge 0, with the hole, in eV", "methods_and_checks": ["Plane-wave PAW DFT in VASP 6.6.1, with the potentials In_d, Ga_d_GW, Zn, O and H, at 450 eV, in a periodic amorphous cell of about 72 metal atoms, made self-consistent at the one k-point (¼, ¼, ¼). Each run begins with a rough one in PBEsol, which in a charged cell gives a BRMIX warning, as it starts from neutral atoms. Every run is a single point at a structure that r²SCAN relaxed in our DFT code, in a cell that a learned potential had quenched. A defect's structure is a minimum from a search about one site. It needn't be the lowest there, nor its charge the stable one. The cell has one defect for about 100 O, and a uniform background cancels any charge. Its O are matched to the perfect film's by the least movement, which also names any vacant site, and a distance from the defect is from the nearest of that site and its H. r²SCAN and LAK are meta-GGAs, and HSE06 is a screened hybrid. A shift is a core electron's binding energy, as XPS sees it, less its element's mean in the perfect cell. An initial-state shift has no hole, and is that of the depth of r²SCAN's 1s level, for the metals too. A shift with the hole comes from the cost in total energy of taking an electron from one atom's O 1s, In 3d, Ga 2p or Zn 2p shell and out of the cell, while the valence electrons relax, without spin, and the atoms and the other core electrons are held. That cost less the 1s level's depth is set against its mean over eight O, or two atoms of that metal, drawn at random from the perfect cell, and the difference is added to the initial-state shift. A defect's cell is aligned with the perfect one on the levels of the half of the atoms that lie furthest from the defect. The atoms described are any hydroxyl's O, the nearest metal to any H on metal and, where electrons are trapped, the nearby metal or pair of metals whose spheres gain most s electrons in r²SCAN. Beside an H, those must also match the metals that hold the electrons in our DFT code. If that leaves no O or no metal, the most changed one is added, which is that within 4 Å whose 1s level the defect moves most, up or down. In, Ga and Zn count as bonded to O within 2.65, 2.35 and 2.5 Å, and to H within 2.45, 2.2 and 2.25, and H to O within 1.3. An initial-state shift can have the wrong sign beside a defect: in our first 450 or so defects, r²SCAN's hole added 0.4 to 1.0 eV at a hydroxyl, and took 0.3 to 1.0 eV from a metal with trapped electrons, 0.2 ± 0.1 from a hydride's metal and 0.1 ± 0.2 from an O beside a vacancy. Beside a charged defect that was alone, with no free carriers, the shifts would be roughly 0.2 eV higher for each positive charge and lower for each negative one, which can be 100% of them, and that isn't added. The few drawn atoms leave the zero of the shifts with a hole unsure by about 0.04 eV, or 8% of a shift of 0.5 eV. In five defects' cells, a cutoff of 600 eV or four k-points moved r²SCAN's shifts by at most 0.01 eV, or 2% of their mean size. Between gases, such shifts were within about 5% of those of PySCF with all electrons, though each metal had only two or three gases. No larger cell was tried, and no second code has repeated a film. Against hydroxyls' measured O 1s shifts in eight crystalline hydroxides and oxyhydroxides, r²SCAN's were 14% (0.16 eV) off on average, mostly too small, which passes our bar of 25%. LAK's and HSE06's were 12% off. In amorphous InGaZnO₄, ZnGa₂O₄ and ZnAl₂O₄, seven separations of O 1s from a metal's line, less the same in that metal's own oxide, were 92% (0.23 eV) off in r²SCAN, which misses that bar, though the sources themselves scatter by 0.1 to 0.3 eV. The shifts of metal–metal bonds in GaSe and InSe had the right sign and were 33% too small, but are too few for a test. No shift at a vacancy or a hydride was checked."], "members": [{"member": "cell 1, site 141, In 2 (4 O and 1 H)", "r²SCAN": 0.16, "LAK": 0.15, "HSE06": 0.17}, {"member": "cell 1, site 141, In 7 (4 O and 2 H)", "r²SCAN": -0.01, "LAK": -0.03, "HSE06": 0.01}], "agreement": {"margin": 0.05, "all methods": {"on_each_member's_sign": {"agree": 1, "disagree": 0, "too_close_to_tell": 1}, "on_each_pair's_order": {"agree": 1, "disagree": 0}}, "LAK against r²SCAN": {"on_each_member's_sign": {"agree": 1, "disagree": 0, "too_close_to_tell": 1}, "on_each_pair's_order": {"agree": 1, "disagree": 0}, "mean_difference": -0.015, "mean_absolute_difference_as_percent_of_the_mean_size": 17.6, "mean_absolute_difference_in_changes_between_members_as_percent_of_their_mean_size": 5.9}, "HSE06 against r²SCAN": {"on_each_member's_sign": {"agree": 1, "disagree": 0, "too_close_to_tell": 1}, "on_each_pair's_order": {"agree": 1, "disagree": 0}, "mean_difference": 0.015, "mean_absolute_difference_as_percent_of_the_mean_size": 17.6, "mean_absolute_difference_in_changes_between_members_as_percent_of_their_mean_size": 5.9}}}, {"quantity": "the O 1s shift of the most changed O within 4 Å at charge 0, with the hole, in eV", "methods_and_checks": ["Plane-wave PAW DFT in VASP 6.6.1, with the potentials In_d, Ga_d_GW, Zn, O and H, at 450 eV, in a periodic amorphous cell of about 72 metal atoms, made self-consistent at the one k-point (¼, ¼, ¼). Each run begins with a rough one in PBEsol, which in a charged cell gives a BRMIX warning, as it starts from neutral atoms. Every run is a single point at a structure that r²SCAN relaxed in our DFT code, in a cell that a learned potential had quenched. A defect's structure is a minimum from a search about one site. It needn't be the lowest there, nor its charge the stable one. The cell has one defect for about 100 O, and a uniform background cancels any charge. Its O are matched to the perfect film's by the least movement, which also names any vacant site, and a distance from the defect is from the nearest of that site and its H. r²SCAN and LAK are meta-GGAs, and HSE06 is a screened hybrid. A shift is a core electron's binding energy, as XPS sees it, less its element's mean in the perfect cell. An initial-state shift has no hole, and is that of the depth of r²SCAN's 1s level, for the metals too. A shift with the hole comes from the cost in total energy of taking an electron from one atom's O 1s, In 3d, Ga 2p or Zn 2p shell and out of the cell, while the valence electrons relax, without spin, and the atoms and the other core electrons are held. That cost less the 1s level's depth is set against its mean over eight O, or two atoms of that metal, drawn at random from the perfect cell, and the difference is added to the initial-state shift. A defect's cell is aligned with the perfect one on the levels of the half of the atoms that lie furthest from the defect. The atoms described are any hydroxyl's O, the nearest metal to any H on metal and, where electrons are trapped, the nearby metal or pair of metals whose spheres gain most s electrons in r²SCAN. Beside an H, those must also match the metals that hold the electrons in our DFT code. If that leaves no O or no metal, the most changed one is added, which is that within 4 Å whose 1s level the defect moves most, up or down. In, Ga and Zn count as bonded to O within 2.65, 2.35 and 2.5 Å, and to H within 2.45, 2.2 and 2.25, and H to O within 1.3. An initial-state shift can have the wrong sign beside a defect: in our first 450 or so defects, r²SCAN's hole added 0.4 to 1.0 eV at a hydroxyl, and took 0.3 to 1.0 eV from a metal with trapped electrons, 0.2 ± 0.1 from a hydride's metal and 0.1 ± 0.2 from an O beside a vacancy. Beside a charged defect that was alone, with no free carriers, the shifts would be roughly 0.2 eV higher for each positive charge and lower for each negative one, which can be 100% of them, and that isn't added. The few drawn atoms leave the zero of the shifts with a hole unsure by about 0.04 eV, or 8% of a shift of 0.5 eV. In five defects' cells, a cutoff of 600 eV or four k-points moved r²SCAN's shifts by at most 0.01 eV, or 2% of their mean size. Between gases, such shifts were within about 5% of those of PySCF with all electrons, though each metal had only two or three gases. No larger cell was tried, and no second code has repeated a film. Against hydroxyls' measured O 1s shifts in eight crystalline hydroxides and oxyhydroxides, r²SCAN's were 14% (0.16 eV) off on average, mostly too small, which passes our bar of 25%. LAK's and HSE06's were 12% off. In amorphous InGaZnO₄, ZnGa₂O₄ and ZnAl₂O₄, seven separations of O 1s from a metal's line, less the same in that metal's own oxide, were 92% (0.23 eV) off in r²SCAN, which misses that bar, though the sources themselves scatter by 0.1 to 0.3 eV. The shifts of metal–metal bonds in GaSe and InSe had the right sign and were 33% too small, but are too few for a test. No shift at a vacancy or a hydride was checked."], "members": [{"member": "cell 1, site 141, O 123 (InZn2)", "r²SCAN": -0.28, "LAK": -0.26, "HSE06": -0.27}, {"member": "cell 2, site 143, O 124 (In2Zn)", "r²SCAN": -0.28, "LAK": -0.23, "HSE06": -0.26}, {"member": "cell 3, site 128, O 105 (InZn2)", "r²SCAN": -0.82, "LAK": -0.83, "HSE06": -0.84}, {"member": "cell 4, site 113, O 100 (In2Zn)", "r²SCAN": 0.13, "LAK": 0.19, "HSE06": 0.18}, {"member": "cell 5, site 147, O 146 (InZn3)", "r²SCAN": -0.42, "LAK": -0.43, "HSE06": -0.47}, {"member": "cell 6, site 120, O 107 (InZn2)", "r²SCAN": -0.67, "LAK": -0.69, "HSE06": -0.68}], "agreement": {"margin": 0.05, "all methods": {"on_each_member's_sign": {"agree": 6, "disagree": 0}, "on_each_pair's_order": {"agree": 14, "disagree": 0, "too_close_to_tell": 1}}, "LAK against r²SCAN": {"on_each_member's_sign": {"agree": 6, "disagree": 0}, "on_each_pair's_order": {"agree": 14, "disagree": 0, "too_close_to_tell": 1}, "mean_difference": 0.015, "mean_absolute_difference_as_percent_of_the_mean_size": 6.5, "mean_absolute_difference_in_changes_between_members_as_percent_of_their_mean_size": 10.1}, "HSE06 against r²SCAN": {"on_each_member's_sign": {"agree": 6, "disagree": 0}, "on_each_pair's_order": {"agree": 14, "disagree": 0, "too_close_to_tell": 1}, "mean_difference": 0.0, "mean_absolute_difference_as_percent_of_the_mean_size": 6.2, "mean_absolute_difference_in_changes_between_members_as_percent_of_their_mean_size": 10.6}}}, {"quantity": "the O 1s shift of a hydroxyl's O at charge +2, with the hole, in eV", "methods_and_checks": ["Plane-wave PAW DFT in VASP 6.6.1, with the potentials In_d, Ga_d_GW, Zn, O and H, at 450 eV, in a periodic amorphous cell of about 72 metal atoms, made self-consistent at the one k-point (¼, ¼, ¼). Each run begins with a rough one in PBEsol, which in a charged cell gives a BRMIX warning, as it starts from neutral atoms. Every run is a single point at a structure that r²SCAN relaxed in our DFT code, in a cell that a learned potential had quenched. A defect's structure is a minimum from a search about one site. It needn't be the lowest there, nor its charge the stable one. The cell has one defect for about 100 O, and a uniform background cancels any charge. Its O are matched to the perfect film's by the least movement, which also names any vacant site, and a distance from the defect is from the nearest of that site and its H. r²SCAN and LAK are meta-GGAs, and HSE06 is a screened hybrid. A shift is a core electron's binding energy, as XPS sees it, less its element's mean in the perfect cell. An initial-state shift has no hole, and is that of the depth of r²SCAN's 1s level, for the metals too. A shift with the hole comes from the cost in total energy of taking an electron from one atom's O 1s, In 3d, Ga 2p or Zn 2p shell and out of the cell, while the valence electrons relax, without spin, and the atoms and the other core electrons are held. That cost less the 1s level's depth is set against its mean over eight O, or two atoms of that metal, drawn at random from the perfect cell, and the difference is added to the initial-state shift. A defect's cell is aligned with the perfect one on the levels of the half of the atoms that lie furthest from the defect. The atoms described are any hydroxyl's O, the nearest metal to any H on metal and, where electrons are trapped, the nearby metal or pair of metals whose spheres gain most s electrons in r²SCAN. Beside an H, those must also match the metals that hold the electrons in our DFT code. If that leaves no O or no metal, the most changed one is added, which is that within 4 Å whose 1s level the defect moves most, up or down. In, Ga and Zn count as bonded to O within 2.65, 2.35 and 2.5 Å, and to H within 2.45, 2.2 and 2.25, and H to O within 1.3. An initial-state shift can have the wrong sign beside a defect: in our first 450 or so defects, r²SCAN's hole added 0.4 to 1.0 eV at a hydroxyl, and took 0.3 to 1.0 eV from a metal with trapped electrons, 0.2 ± 0.1 from a hydride's metal and 0.1 ± 0.2 from an O beside a vacancy. Beside a charged defect that was alone, with no free carriers, the shifts would be roughly 0.2 eV higher for each positive charge and lower for each negative one, which can be 100% of them, and that isn't added. The few drawn atoms leave the zero of the shifts with a hole unsure by about 0.04 eV, or 8% of a shift of 0.5 eV. In five defects' cells, a cutoff of 600 eV or four k-points moved r²SCAN's shifts by at most 0.01 eV, or 2% of their mean size. Between gases, such shifts were within about 5% of those of PySCF with all electrons, though each metal had only two or three gases. No larger cell was tried, and no second code has repeated a film. Against hydroxyls' measured O 1s shifts in eight crystalline hydroxides and oxyhydroxides, r²SCAN's were 14% (0.16 eV) off on average, mostly too small, which passes our bar of 25%. LAK's and HSE06's were 12% off. In amorphous InGaZnO₄, ZnGa₂O₄ and ZnAl₂O₄, seven separations of O 1s from a metal's line, less the same in that metal's own oxide, were 92% (0.23 eV) off in r²SCAN, which misses that bar, though the sources themselves scatter by 0.1 to 0.3 eV. The shifts of metal–metal bonds in GaSe and InSe had the right sign and were 33% too small, but are too few for a test. No shift at a vacancy or a hydride was checked."], "members": [{"member": "cell 1, site 141, O 137 (InZn2)", "r²SCAN": 1.77, "LAK": 1.93, "HSE06": 1.82}, {"member": "cell 2, site 143, O 92 (InZn2)", "r²SCAN": 2.1, "LAK": 2.27, "HSE06": 2.15}, {"member": "cell 3, site 128, O 100 (InZn)", "r²SCAN": 0.83, "LAK": 0.97, "HSE06": 0.89}, {"member": "cell 4, site 113, O 128 (Zn3)", "note": "Its form leaves a lasting rearrangement of the film.", "r²SCAN": 1.16, "LAK": 1.27, "HSE06": 1.18}, {"member": "cell 5, site 147, O 105 (In2Zn)", "r²SCAN": 1.94, "LAK": 2.13, "HSE06": 2.02}, {"member": "cell 6, site 120, O 107 (InZn2)", "r²SCAN": 1.5, "LAK": 1.64, "HSE06": 1.54}], "agreement": {"margin": 0.05, "all methods": {"on_each_member's_sign": {"agree": 6, "disagree": 0}, "on_each_pair's_order": {"agree": 15, "disagree": 0}}, "LAK against r²SCAN": {"on_each_member's_sign": {"agree": 6, "disagree": 0}, "on_each_pair's_order": {"agree": 15, "disagree": 0}, "mean_difference": 0.152, "mean_absolute_difference_as_percent_of_the_mean_size": 9.8, "mean_absolute_difference_in_changes_between_members_as_percent_of_their_mean_size": 5.7}, "HSE06 against r²SCAN": {"on_each_member's_sign": {"agree": 6, "disagree": 0}, "on_each_pair's_order": {"agree": 15, "disagree": 0}, "mean_difference": 0.05, "mean_absolute_difference_as_percent_of_the_mean_size": 3.2, "mean_absolute_difference_in_changes_between_members_as_percent_of_their_mean_size": 4.0}}}, {"quantity": "the Zn 2p shift of the nearest metal to an H on metal at charge 0, with the hole, in eV", "methods_and_checks": ["Plane-wave PAW DFT in VASP 6.6.1, with the potentials In_d, Ga_d_GW, Zn, O and H, at 450 eV, in a periodic amorphous cell of about 72 metal atoms, made self-consistent at the one k-point (¼, ¼, ¼). Each run begins with a rough one in PBEsol, which in a charged cell gives a BRMIX warning, as it starts from neutral atoms. Every run is a single point at a structure that r²SCAN relaxed in our DFT code, in a cell that a learned potential had quenched. A defect's structure is a minimum from a search about one site. It needn't be the lowest there, nor its charge the stable one. The cell has one defect for about 100 O, and a uniform background cancels any charge. Its O are matched to the perfect film's by the least movement, which also names any vacant site, and a distance from the defect is from the nearest of that site and its H. r²SCAN and LAK are meta-GGAs, and HSE06 is a screened hybrid. A shift is a core electron's binding energy, as XPS sees it, less its element's mean in the perfect cell. An initial-state shift has no hole, and is that of the depth of r²SCAN's 1s level, for the metals too. A shift with the hole comes from the cost in total energy of taking an electron from one atom's O 1s, In 3d, Ga 2p or Zn 2p shell and out of the cell, while the valence electrons relax, without spin, and the atoms and the other core electrons are held. That cost less the 1s level's depth is set against its mean over eight O, or two atoms of that metal, drawn at random from the perfect cell, and the difference is added to the initial-state shift. A defect's cell is aligned with the perfect one on the levels of the half of the atoms that lie furthest from the defect. The atoms described are any hydroxyl's O, the nearest metal to any H on metal and, where electrons are trapped, the nearby metal or pair of metals whose spheres gain most s electrons in r²SCAN. Beside an H, those must also match the metals that hold the electrons in our DFT code. If that leaves no O or no metal, the most changed one is added, which is that within 4 Å whose 1s level the defect moves most, up or down. In, Ga and Zn count as bonded to O within 2.65, 2.35 and 2.5 Å, and to H within 2.45, 2.2 and 2.25, and H to O within 1.3. An initial-state shift can have the wrong sign beside a defect: in our first 450 or so defects, r²SCAN's hole added 0.4 to 1.0 eV at a hydroxyl, and took 0.3 to 1.0 eV from a metal with trapped electrons, 0.2 ± 0.1 from a hydride's metal and 0.1 ± 0.2 from an O beside a vacancy. Beside a charged defect that was alone, with no free carriers, the shifts would be roughly 0.2 eV higher for each positive charge and lower for each negative one, which can be 100% of them, and that isn't added. The few drawn atoms leave the zero of the shifts with a hole unsure by about 0.04 eV, or 8% of a shift of 0.5 eV. In five defects' cells, a cutoff of 600 eV or four k-points moved r²SCAN's shifts by at most 0.01 eV, or 2% of their mean size. Between gases, such shifts were within about 5% of those of PySCF with all electrons, though each metal had only two or three gases. No larger cell was tried, and no second code has repeated a film. Against hydroxyls' measured O 1s shifts in eight crystalline hydroxides and oxyhydroxides, r²SCAN's were 14% (0.16 eV) off on average, mostly too small, which passes our bar of 25%. LAK's and HSE06's were 12% off. In amorphous InGaZnO₄, ZnGa₂O₄ and ZnAl₂O₄, seven separations of O 1s from a metal's line, less the same in that metal's own oxide, were 92% (0.23 eV) off in r²SCAN, which misses that bar, though the sources themselves scatter by 0.1 to 0.3 eV. The shifts of metal–metal bonds in GaSe and InSe had the right sign and were 33% too small, but are too few for a test. No shift at a vacancy or a hydride was checked."], "members": [{"member": "cell 2, site 143, Zn 14 (3 O and 1 H)", "r²SCAN": 0.13, "LAK": 0.06, "HSE06": 0.14}, {"member": "cell 2, site 143, Zn 68 (3 O and 1 H)", "r²SCAN": 0.34, "LAK": 0.28, "HSE06": 0.34}, {"member": "cell 3, site 128, Zn 31 (3 O and 1 H)", "r²SCAN": -0.08, "LAK": -0.12, "HSE06": -0.11}, {"member": "cell 3, site 128, Zn 48 (3 O and 1 H)", "r²SCAN": 0.03, "LAK": 0.02, "HSE06": 0.0}, {"member": "cell 4, site 113, Zn 46 (2 O and 2 H)", "r²SCAN": 0.59, "LAK": 0.55, "HSE06": 0.61}, {"member": "cell 4, site 113, Zn 70 (3 O and 1 H)", "r²SCAN": 0.17, "LAK": 0.13, "HSE06": 0.19}, {"member": "cell 5, site 147, Zn 26 (2 O and 1 H)", "r²SCAN": 0.96, "LAK": 0.96, "HSE06": 0.99}, {"member": "cell 5, site 147, Zn 57 (3 O and 1 H)", "r²SCAN": 0.1, "LAK": 0.08, "HSE06": 0.1}, {"member": "cell 6, site 120, Zn 41 (3 O and 1 H)", "r²SCAN": 0.43, "LAK": 0.44, "HSE06": 0.44}, {"member": "cell 6, site 120, Zn 65 (3 O and 1 H)", "r²SCAN": -0.22, "LAK": -0.25, "HSE06": -0.23}], "agreement": {"margin": 0.05, "all methods": {"on_each_member's_sign": {"agree": 9, "disagree": 0, "too_close_to_tell": 1}, "on_each_pair's_order": {"agree": 41, "disagree": 0, "too_close_to_tell": 4}}, "LAK against r²SCAN": {"on_each_member's_sign": {"agree": 9, "disagree": 0, "too_close_to_tell": 1}, "on_each_pair's_order": {"agree": 41, "disagree": 0, "too_close_to_tell": 4}, "mean_difference": -0.03, "mean_absolute_difference_as_percent_of_the_mean_size": 10.5, "mean_absolute_difference_in_changes_between_members_as_percent_of_their_mean_size": 7.5}, "HSE06 against r²SCAN": {"on_each_member's_sign": {"agree": 9, "disagree": 0, "too_close_to_tell": 1}, "on_each_pair's_order": {"agree": 43, "disagree": 0, "too_close_to_tell": 2}, "mean_difference": 0.002, "mean_absolute_difference_as_percent_of_the_mean_size": 5.2, "mean_absolute_difference_in_changes_between_members_as_percent_of_their_mean_size": 6.0}}}, {"quantity": "the Zn 2p shift of the nearest metal to an H on metal at charge +2, with the hole, in eV", "methods_and_checks": ["Plane-wave PAW DFT in VASP 6.6.1, with the potentials In_d, Ga_d_GW, Zn, O and H, at 450 eV, in a periodic amorphous cell of about 72 metal atoms, made self-consistent at the one k-point (¼, ¼, ¼). Each run begins with a rough one in PBEsol, which in a charged cell gives a BRMIX warning, as it starts from neutral atoms. Every run is a single point at a structure that r²SCAN relaxed in our DFT code, in a cell that a learned potential had quenched. A defect's structure is a minimum from a search about one site. It needn't be the lowest there, nor its charge the stable one. The cell has one defect for about 100 O, and a uniform background cancels any charge. Its O are matched to the perfect film's by the least movement, which also names any vacant site, and a distance from the defect is from the nearest of that site and its H. r²SCAN and LAK are meta-GGAs, and HSE06 is a screened hybrid. A shift is a core electron's binding energy, as XPS sees it, less its element's mean in the perfect cell. An initial-state shift has no hole, and is that of the depth of r²SCAN's 1s level, for the metals too. A shift with the hole comes from the cost in total energy of taking an electron from one atom's O 1s, In 3d, Ga 2p or Zn 2p shell and out of the cell, while the valence electrons relax, without spin, and the atoms and the other core electrons are held. That cost less the 1s level's depth is set against its mean over eight O, or two atoms of that metal, drawn at random from the perfect cell, and the difference is added to the initial-state shift. A defect's cell is aligned with the perfect one on the levels of the half of the atoms that lie furthest from the defect. The atoms described are any hydroxyl's O, the nearest metal to any H on metal and, where electrons are trapped, the nearby metal or pair of metals whose spheres gain most s electrons in r²SCAN. Beside an H, those must also match the metals that hold the electrons in our DFT code. If that leaves no O or no metal, the most changed one is added, which is that within 4 Å whose 1s level the defect moves most, up or down. In, Ga and Zn count as bonded to O within 2.65, 2.35 and 2.5 Å, and to H within 2.45, 2.2 and 2.25, and H to O within 1.3. An initial-state shift can have the wrong sign beside a defect: in our first 450 or so defects, r²SCAN's hole added 0.4 to 1.0 eV at a hydroxyl, and took 0.3 to 1.0 eV from a metal with trapped electrons, 0.2 ± 0.1 from a hydride's metal and 0.1 ± 0.2 from an O beside a vacancy. Beside a charged defect that was alone, with no free carriers, the shifts would be roughly 0.2 eV higher for each positive charge and lower for each negative one, which can be 100% of them, and that isn't added. The few drawn atoms leave the zero of the shifts with a hole unsure by about 0.04 eV, or 8% of a shift of 0.5 eV. In five defects' cells, a cutoff of 600 eV or four k-points moved r²SCAN's shifts by at most 0.01 eV, or 2% of their mean size. Between gases, such shifts were within about 5% of those of PySCF with all electrons, though each metal had only two or three gases. No larger cell was tried, and no second code has repeated a film. Against hydroxyls' measured O 1s shifts in eight crystalline hydroxides and oxyhydroxides, r²SCAN's were 14% (0.16 eV) off on average, mostly too small, which passes our bar of 25%. LAK's and HSE06's were 12% off. In amorphous InGaZnO₄, ZnGa₂O₄ and ZnAl₂O₄, seven separations of O 1s from a metal's line, less the same in that metal's own oxide, were 92% (0.23 eV) off in r²SCAN, which misses that bar, though the sources themselves scatter by 0.1 to 0.3 eV. The shifts of metal–metal bonds in GaSe and InSe had the right sign and were 33% too small, but are too few for a test. No shift at a vacancy or a hydride was checked."], "members": [{"member": "cell 2, site 143, Zn 14 (3 O and 1 H)", "r²SCAN": 0.35, "LAK": 0.29, "HSE06": 0.39}, {"member": "cell 3, site 128, Zn 48 (3 O and 1 H)", "r²SCAN": 0.14, "LAK": 0.14, "HSE06": 0.12}, {"member": "cell 4, site 113, Zn 34 (3 O and 1 H)", "note": "Its form leaves a lasting rearrangement of the film.", "r²SCAN": 0.29, "LAK": 0.26, "HSE06": 0.32}, {"member": "cell 5, site 147, Zn 57 (3 O and 1 H)", "r²SCAN": 0.12, "LAK": 0.11, "HSE06": 0.12}, {"member": "cell 6, site 120, Zn 42 (3 O and 1 H)", "r²SCAN": 0.36, "LAK": 0.36, "HSE06": 0.37}], "agreement": {"margin": 0.05, "all methods": {"on_each_member's_sign": {"agree": 5, "disagree": 0}, "on_each_pair's_order": {"agree": 6, "disagree": 0, "too_close_to_tell": 4}}, "LAK against r²SCAN": {"on_each_member's_sign": {"agree": 5, "disagree": 0}, "on_each_pair's_order": {"agree": 7, "disagree": 0, "too_close_to_tell": 3}, "mean_difference": -0.02, "mean_absolute_difference_as_percent_of_the_mean_size": 7.9, "mean_absolute_difference_in_changes_between_members_as_percent_of_their_mean_size": 21.7}, "HSE06 against r²SCAN": {"on_each_member's_sign": {"agree": 5, "disagree": 0}, "on_each_pair's_order": {"agree": 7, "disagree": 0, "too_close_to_tell": 3}, "mean_difference": 0.012, "mean_absolute_difference_as_percent_of_the_mean_size": 7.9, "mean_absolute_difference_in_changes_between_members_as_percent_of_their_mean_size": 21.7}}}]}